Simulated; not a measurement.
{"formula": "Na2PbUO6", "space_group": "R3", "property": "effective masses", "method": {"name": "r²SCAN without spin–orbit coupling or phonons, as the bare bands' conductivity masses, averaged over each edge's carriers at 300 K", "program": "The DFT code and BoltzTraP2 26.3.1", "known_error": "We have no test on f bands, whose masses depend strongly on the functional."}, "notes": ["A carrier's mass is the harmonic mean over directions.", "The distance to the next band is the least at one k-point, among the states within 0.1 eV of the edge.", "In reality an actinide's 5f bands are much changed by spin–orbit coupling and by correlation, which are left out, so the figures for any edge that is made of them are only a rough guide.", "Coordinates of k are in the reciprocal axes of the conventional cell.", "The remaining notes are on the crystal's structure and ground state.", "Where empty 5f levels set the gap, that in r²SCAN can be far narrower than a hybrid functional's, and we haven't tested it against measurement.", "With spin–orbit coupling a gap in r²SCAN is usually too narrow, so it needn't be nearer the real one than the gap without."], "values": {"electron_mass_mₑ": 2.0, "electron_masses_by_direction_mₑ": {"in the ab plane": 3.2, "along c": 1.1}, "electron_density_of_states_mass_mₑ": 2.2, "effective_density_of_conduction_states_at_300_K_per_cm3": 8.4e+19, "conduction_bottom_at": "zone-boundary point k = (0, 0, 1.5)", "distance_to_the_next_conduction_band_eV": 0.15, "hole_mass_mₑ": 1.1, "hole_masses_by_direction_mₑ": {"in the ab plane": 1.1, "along c": 1.1}, "hole_density_of_states_mass_mₑ": 3.3, "effective_density_of_valence_states_at_300_K_per_cm3": 1.5e+20, "valence_top_at": "zone-boundary point k = (0.5, 0, 0.5)", "distance_to_the_next_valence_band_eV": 0.24}, "structure": {"cell": {"a": 5.735, "c": 14.518}, "sites": [["Na", "3a", 0, 0, 0], ["Na", "3a", 0, 0, 0.4984], ["Pb", "3a", 0, 0, 0.2282], ["U", "3a", 0, 0, 0.7268], ["O", "9b", 0.0005, 0.4062, 0.4705], ["O", "9b", 0.0788, 0.7291, 0.3076]], "relaxed_in": "r²SCAN", "starting_structure": "a calculated one from the Alexandria database"}, "ground_state": {"method": "r²SCAN", "program": "dft", "energy_above_hull_meV_per_atom": 27, "magnetic_order": "none"}, "run_times": {"this_property": ["r²SCAN single point with band energies (10 atoms, 4×4×4 k-mesh, bands at 60 k-points): 8 s on 4 vCPUs (AMD EPYC).", "r²SCAN single point with band energies, 4 runs (10 atoms, 4×4×4 k-mesh): from 7 s to 22 s (both of those: bands at 320 k-points) on 16 vCPUs, summing to 58 s.", "BoltzTraP2, band interpolation and Boltzmann transport (10 atoms, 4 bands, 578 irreducible k-points): 8 s on 4 vCPUs (AMD EPYC).", "Together these used 17 vCPU-minutes."]}}